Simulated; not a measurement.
{"formula": "LaMg3Ni8", "space_group": "R3m", "property": "magnetocrystalline anisotropy and orbital moments", "method": {"name": "r²SCAN with spin–orbit coupling, in the projected form, by second variation, summed by tetrahedra, without the spins' canting", "program": "dft", "known_error": "On 20 ferromagnetic metals in our tests, given their measured structures and orders, it had the measured easy direction for 16 and the anisotropy constant within a factor of two for 10, but another order can reverse its sign. r²SCAN has no unique form for spins that can tilt. On 60 random magnets with small cells, in the DFT code but with smearing, older PAW data and coarser k-meshes, the spin–orbit part in its multicollinear form, which we trust less, differed from the projected form's by a median of 21%, and had the other sign for 6."}, "notes": ["The anisotropy is for 0 K, and includes the dipolar energy. We haven't tested the orbital moments against measurements.", "An element's sites are numbered as they come in the structure."], "caution": "Some of these results are doubtful; see the notes after them.", "structure": {"cell": {"a": 4.862, "c": 24.281}, "sites": [["La", "3a", 0, 0, 0], ["Mg", "3a", 0, 0, 0.129], ["Mg", "3a", 0, 0, 0.4958], ["Mg", "3a", 0, 0, 0.612], ["Ni", "3a", 0, 0, 0.3103], ["Ni", "3a", 0, 0, 0.8119], ["Ni", "9b", 0.1657, 0.8343, 0.3988], ["Ni", "9b", 0.1693, 0.8307, 0.8917]], "relaxed_in": "r²SCAN", "starting_structure": "a calculated one from the Alexandria database"}, "values": {"anisotropy_constant_MJ_per_m3": -0.036, "anisotropy_energy_meV_per_magnetic_atom": -0.0052, "easy_plane_at_right_angles_to": "c", "direction_is_clear_of_the_k_point_error": false, "spin_magnetisation_T": 0.12, "orbital_moments_μB": {"spins along c": {"La": -0.002, "Ni1": 0.013, "Ni2": 0.029, "Ni3": 0.02, "Ni4": 0.022}, "spins along a": {"La": -0.002, "Ni1": 0.013, "Ni2": 0.027, "Ni3": 0.021, "Ni4": 0.02}}}, "ground_state": {"method": "r²SCAN", "program": "dft", "energy_above_hull_meV_per_atom": 16, "magnetic_order": "ferromagnetic", "kind_of_order_is_decided_in_this_method": false}, "notes_on_the_results": {"notes": ["Spin–orbit coupling is added to the collinear state by second variation. In r²SCAN the spin moments within atomic spheres are La −0.05, Ni1 0.16, Ni2 0.35, Ni3 0.27, Ni4 0.25 μB.", "The spins come out lying in the plane at right angles to c. Along c they cost 0.0052 meV per magnetic atom more, so K = −0.036 MJ/m³, to within about 0.043 from the k-points and how they are summed. K is too near its error, so which direction is easier isn't settled.", "In meV per magnetic atom, the energy along a less that along c is made of +0.0048 from spin–orbit coupling in second variation with smearing, −0.0100 from removing the smearing and −0.0001 from the dipolar fields between the atoms (without a sample's shape). Half the change in each element's spin–orbit energy is La +0.0001, Mg +0.0000, Ni +0.0054. That splits what two elements cause together equally between them, and would add up to the first part if second order were exact. The shares leave out what removing the smearing adds, so they are at best a rough guide to which element causes the anisotropy.", "Orbital moments are means over a site's atoms, projected on orthogonalised (Löwdin) atomic orbitals, in second variation, and positive where parallel to the atom's spin.", "The anisotropy field 2|K|/M would be 0.76 T, but no field, magnetic hardness or energy product is given as a value, since K's sign isn't settled.", "The dipolar part is summed over the spin density of the run without spin–orbit coupling. It leaves out each atom's field on itself, taking an atom to be all the points that lie nearest to it.", "In its projected form, r²SCAN sees the spin density only along the direction that is being tested, so a tilt of the spins away from that direction has no exchange field. Symmetry lets the spins cant when they lie along some of these directions. The projected form leaves out the energy of that canting, which can exceed the whole anisotropy, and reverse its sign.", "The finest k-mesh has 2,048 points. The directions' energies are summed on it by tetrahedra, which have no smearing but converge more slowly with the k-mesh. The density, the spin and orbital moments and the elements' shares have a Gaussian smearing of 0.1 eV. The PAW data and the cutoff, of 528 eV, are the defaults of the DFT code.", "The remaining notes are on the crystal's structure and ground state.", "The magnetic order is undecided, since the lowest states are too close to rank with confidence. DFT often gives a metal weak moments that the real one lacks, so this one's may not be real."]}, "run_times": {"this_property": ["r²SCAN single point (12 atoms, 256 k-points, spin-polarised): 78 s on 4 vCPUs (Intel Xeon).", "NumPy and SciPy, dipolar sum over the spin density: 9 s on 4 vCPUs (Intel Xeon).", "r²SCAN single point with force-theorem magnetic anisotropy, continued from the converged state (12 atoms, 256 k-points, 2,048-point k-mesh for the non-self-consistent bands, spin-polarised): 16 min on 4 vCPUs (Intel Xeon).", "Together these used 71 vCPU-minutes."]}}